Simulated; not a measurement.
{"series": "A molecule breaks one of a surface atom's bonds (the etchant: HCl; the proton's relay: none; the surface: Ge(100)-(2×1), with one H on each dimer atom; the site: 1; the atom's end groups: F; the atom's bonds to the solid: 3; the kind of bond: one to the solid)", "what_changes": "the bond", "about": "These values are gathered from the members' own records, and the series may have further members that aren't given here. A pair of members is compared in the methods that have both. The methods disagree on it if two put it in opposite orders, each by more than any stated margin, and it's otherwise too close to tell if one is within that margin. Signs are counted likewise. A percentage is null where the mean size is within the margin. Agreement between methods doesn't show that they're right.", "quantities": [{"quantity": "the barrier from the lowest earlier minimum on the surface to the saddle, in eV", "methods_and_checks": ["Plane-wave PAW DFT on slabs in VASP 6.6.1, with no zero-point terms. A learned potential proposed the structures, r²SCAN+rVV10 converged them, and any other method is a single point on those. Where 17 saddles from the same search were set against experiments, mostly for small molecules on silicon and metals, r²SCAN+rVV10's energy from the gas was off by 0.38 eV on average (70% of their mean size), and too low in 16. Against seven measured activation energies of eliminations from silanes, halodisilanes and germanes in the gas, r²SCAN+rVV10 with zero-point terms was off by 0.18 eV on average (8%), and missed our mark on the changes between like reactions (0.28 eV off, or about 100% of their mean size). On those molecules ωB97M-V (7%) and CCSD(T) (5%) met our marks. The highest step of one atom's removal didn't predict the measured activation energies of eight whole etches of Si and SiO₂, and missed our mark. Three of those, all by halogens or their atoms, had a stage for which no path to a stable product was found, and the other five were off by 0.8 eV on average (about 80%). These checks, and any counts of repeated searches, are from calculations in our DFT code, another code. The quickest 26 of 28 steps that were searched afresh in both codes had the same sort of outcome, though in one a search found only a part of the path. Their r²SCAN+rVV10 barriers and other energies differed by a mean 0.018 eV (under 2%), and by at most 0.05 eV but for two reaction energies (0.13 and 0.28 eV), whose searches probably found different products. The other 2 weren't compared. RPBE has no dispersion term, so can put a state that dispersion binds, as it does a large adsorbed molecule, far too high. The methods' agreement is therefore also counted without it. A value “on a cluster” is a hybrid's on the slab, corrected to the named method on a cluster that is cut from it, and so isn't independent of that hybrid's."], "members": [{"member": "to *Ge (a back bond)", "r²SCAN+rVV10": 1.51, "HSE06-D3(BJ)": 1.63, "rev-vdW-DF2": 1.42, "RPBE": 1.69, "ωB97M-V on a cluster": 1.76}, {"member": "to *GeH (a dimer bond)", "r²SCAN+rVV10": 1.47, "HSE06-D3(BJ)": 1.59, "rev-vdW-DF2": 1.3, "RPBE": 1.33, "ωB97M-V on a cluster": 1.76}], "agreement": {"margin": 0.03, "all methods but RPBE and ωB97M-V on a cluster": {"on_each_member's_sign": {"agree": 2, "disagree": 0}, "on_each_pair's_order": {"agree": 1, "disagree": 0}}, "all methods": {"on_each_member's_sign": {"agree": 2, "disagree": 0}, "on_each_pair's_order": {"agree": 0, "disagree": 0, "too_close_to_tell": 1}}, "HSE06-D3(BJ) against r²SCAN+rVV10": {"on_each_member's_sign": {"agree": 2, "disagree": 0}, "on_each_pair's_order": {"agree": 1, "disagree": 0}, "mean_difference": 0.12, "mean_absolute_difference_as_percent_of_the_mean_size": 8.1, "mean_absolute_difference_in_changes_between_members_as_percent_of_their_mean_size": 0.0}, "rev-vdW-DF2 against r²SCAN+rVV10": {"on_each_member's_sign": {"agree": 2, "disagree": 0}, "on_each_pair's_order": {"agree": 1, "disagree": 0}, "mean_difference": -0.13, "mean_absolute_difference_as_percent_of_the_mean_size": 8.7, "mean_absolute_difference_in_changes_between_members_as_percent_of_their_mean_size": 200.0}, "RPBE against r²SCAN+rVV10": {"on_each_member's_sign": {"agree": 2, "disagree": 0}, "on_each_pair's_order": {"agree": 1, "disagree": 0}, "mean_difference": 0.02, "mean_absolute_difference_as_percent_of_the_mean_size": 10.7, "mean_absolute_difference_in_changes_between_members_as_percent_of_their_mean_size": 800.0}, "ωB97M-V on a cluster against r²SCAN+rVV10": {"on_each_member's_sign": {"agree": 2, "disagree": 0}, "on_each_pair's_order": {"agree": 0, "disagree": 0, "too_close_to_tell": 1}, "mean_difference": 0.27, "mean_absolute_difference_as_percent_of_the_mean_size": 18.1, "mean_absolute_difference_in_changes_between_members_as_percent_of_their_mean_size": 100.0}}}, {"quantity": "the largest rise on the whole way from the reactants to the products, any desorption included, in eV", "methods_and_checks": ["Plane-wave PAW DFT on slabs in VASP 6.6.1, with no zero-point terms. A learned potential proposed the structures, r²SCAN+rVV10 converged them, and any other method is a single point on those. Where 17 saddles from the same search were set against experiments, mostly for small molecules on silicon and metals, r²SCAN+rVV10's energy from the gas was off by 0.38 eV on average (70% of their mean size), and too low in 16. Against seven measured activation energies of eliminations from silanes, halodisilanes and germanes in the gas, r²SCAN+rVV10 with zero-point terms was off by 0.18 eV on average (8%), and missed our mark on the changes between like reactions (0.28 eV off, or about 100% of their mean size). On those molecules ωB97M-V (7%) and CCSD(T) (5%) met our marks. The highest step of one atom's removal didn't predict the measured activation energies of eight whole etches of Si and SiO₂, and missed our mark. Three of those, all by halogens or their atoms, had a stage for which no path to a stable product was found, and the other five were off by 0.8 eV on average (about 80%). These checks, and any counts of repeated searches, are from calculations in our DFT code, another code. The quickest 26 of 28 steps that were searched afresh in both codes had the same sort of outcome, though in one a search found only a part of the path. Their r²SCAN+rVV10 barriers and other energies differed by a mean 0.018 eV (under 2%), and by at most 0.05 eV but for two reaction energies (0.13 and 0.28 eV), whose searches probably found different products. The other 2 weren't compared. RPBE has no dispersion term, so can put a state that dispersion binds, as it does a large adsorbed molecule, far too high. The methods' agreement is therefore also counted without it. A value “on a cluster” is a hybrid's on the slab, corrected to the named method on a cluster that is cut from it, and so isn't independent of that hybrid's."], "members": [{"member": "to *Ge (a back bond)", "r²SCAN+rVV10": 1.51, "HSE06-D3(BJ)": 1.63, "rev-vdW-DF2": 1.42, "RPBE": 1.73, "ωB97M-V on a cluster": 1.76}, {"member": "to *GeH (a dimer bond)", "r²SCAN+rVV10": 1.47, "HSE06-D3(BJ)": 1.59, "rev-vdW-DF2": 1.3, "RPBE": 1.33, "ωB97M-V on a cluster": 1.76}], "agreement": {"margin": 0.03, "all methods but RPBE and ωB97M-V on a cluster": {"on_each_member's_sign": {"agree": 2, "disagree": 0}, "on_each_pair's_order": {"agree": 1, "disagree": 0}}, "all methods": {"on_each_member's_sign": {"agree": 2, "disagree": 0}, "on_each_pair's_order": {"agree": 0, "disagree": 0, "too_close_to_tell": 1}}, "HSE06-D3(BJ) against r²SCAN+rVV10": {"on_each_member's_sign": {"agree": 2, "disagree": 0}, "on_each_pair's_order": {"agree": 1, "disagree": 0}, "mean_difference": 0.12, "mean_absolute_difference_as_percent_of_the_mean_size": 8.1, "mean_absolute_difference_in_changes_between_members_as_percent_of_their_mean_size": 0.0}, "rev-vdW-DF2 against r²SCAN+rVV10": {"on_each_member's_sign": {"agree": 2, "disagree": 0}, "on_each_pair's_order": {"agree": 1, "disagree": 0}, "mean_difference": -0.13, "mean_absolute_difference_as_percent_of_the_mean_size": 8.7, "mean_absolute_difference_in_changes_between_members_as_percent_of_their_mean_size": 200.0}, "RPBE against r²SCAN+rVV10": {"on_each_member's_sign": {"agree": 2, "disagree": 0}, "on_each_pair's_order": {"agree": 1, "disagree": 0}, "mean_difference": 0.04, "mean_absolute_difference_as_percent_of_the_mean_size": 12.1, "mean_absolute_difference_in_changes_between_members_as_percent_of_their_mean_size": 900.0}, "ωB97M-V on a cluster against r²SCAN+rVV10": {"on_each_member's_sign": {"agree": 2, "disagree": 0}, "on_each_pair's_order": {"agree": 0, "disagree": 0, "too_close_to_tell": 1}, "mean_difference": 0.27, "mean_absolute_difference_as_percent_of_the_mean_size": 18.1, "mean_absolute_difference_in_changes_between_members_as_percent_of_their_mean_size": 100.0}}}, {"quantity": "the saddle's energy from the gas, in eV", "methods_and_checks": ["Plane-wave PAW DFT on slabs in VASP 6.6.1, with no zero-point terms. A learned potential proposed the structures, r²SCAN+rVV10 converged them, and any other method is a single point on those. Where 17 saddles from the same search were set against experiments, mostly for small molecules on silicon and metals, r²SCAN+rVV10's energy from the gas was off by 0.38 eV on average (70% of their mean size), and too low in 16. Against seven measured activation energies of eliminations from silanes, halodisilanes and germanes in the gas, r²SCAN+rVV10 with zero-point terms was off by 0.18 eV on average (8%), and missed our mark on the changes between like reactions (0.28 eV off, or about 100% of their mean size). On those molecules ωB97M-V (7%) and CCSD(T) (5%) met our marks. The highest step of one atom's removal didn't predict the measured activation energies of eight whole etches of Si and SiO₂, and missed our mark. Three of those, all by halogens or their atoms, had a stage for which no path to a stable product was found, and the other five were off by 0.8 eV on average (about 80%). These checks, and any counts of repeated searches, are from calculations in our DFT code, another code. The quickest 26 of 28 steps that were searched afresh in both codes had the same sort of outcome, though in one a search found only a part of the path. Their r²SCAN+rVV10 barriers and other energies differed by a mean 0.018 eV (under 2%), and by at most 0.05 eV but for two reaction energies (0.13 and 0.28 eV), whose searches probably found different products. The other 2 weren't compared. RPBE has no dispersion term, so can put a state that dispersion binds, as it does a large adsorbed molecule, far too high. The methods' agreement is therefore also counted without it. A value “on a cluster” is a hybrid's on the slab, corrected to the named method on a cluster that is cut from it, and so isn't independent of that hybrid's."], "members": [{"member": "to *Ge (a back bond)", "r²SCAN+rVV10": 1.09, "HSE06-D3(BJ)": 1.2, "rev-vdW-DF2": 1.03, "RPBE": 1.73, "ωB97M-V on a cluster": 1.35}, {"member": "to *GeH (a dimer bond)", "r²SCAN+rVV10": 1.05, "HSE06-D3(BJ)": 1.16, "rev-vdW-DF2": 0.91, "RPBE": 1.36, "ωB97M-V on a cluster": 1.35}], "agreement": {"margin": 0.03, "all methods but RPBE and ωB97M-V on a cluster": {"on_each_member's_sign": {"agree": 2, "disagree": 0}, "on_each_pair's_order": {"agree": 1, "disagree": 0}}, "all methods": {"on_each_member's_sign": {"agree": 2, "disagree": 0}, "on_each_pair's_order": {"agree": 0, "disagree": 0, "too_close_to_tell": 1}}, "HSE06-D3(BJ) against r²SCAN+rVV10": {"on_each_member's_sign": {"agree": 2, "disagree": 0}, "on_each_pair's_order": {"agree": 1, "disagree": 0}, "mean_difference": 0.11, "mean_absolute_difference_as_percent_of_the_mean_size": 10.3, "mean_absolute_difference_in_changes_between_members_as_percent_of_their_mean_size": 0.0}, "rev-vdW-DF2 against r²SCAN+rVV10": {"on_each_member's_sign": {"agree": 2, "disagree": 0}, "on_each_pair's_order": {"agree": 1, "disagree": 0}, "mean_difference": -0.1, "mean_absolute_difference_as_percent_of_the_mean_size": 9.3, "mean_absolute_difference_in_changes_between_members_as_percent_of_their_mean_size": 200.0}, "RPBE against r²SCAN+rVV10": {"on_each_member's_sign": {"agree": 2, "disagree": 0}, "on_each_pair's_order": {"agree": 1, "disagree": 0}, "mean_difference": 0.475, "mean_absolute_difference_as_percent_of_the_mean_size": 44.4, "mean_absolute_difference_in_changes_between_members_as_percent_of_their_mean_size": 825.0}, "ωB97M-V on a cluster against r²SCAN+rVV10": {"on_each_member's_sign": {"agree": 2, "disagree": 0}, "on_each_pair's_order": {"agree": 0, "disagree": 0, "too_close_to_tell": 1}, "mean_difference": 0.28, "mean_absolute_difference_as_percent_of_the_mean_size": 26.2, "mean_absolute_difference_in_changes_between_members_as_percent_of_their_mean_size": 100.0}}}, {"quantity": "the adsorption energy, in eV", "methods_and_checks": ["Plane-wave PAW DFT on slabs in VASP 6.6.1, with no zero-point terms. A learned potential proposed the structures, r²SCAN+rVV10 converged them, and any other method is a single point on those. Where 17 saddles from the same search were set against experiments, mostly for small molecules on silicon and metals, r²SCAN+rVV10's energy from the gas was off by 0.38 eV on average (70% of their mean size), and too low in 16. Against seven measured activation energies of eliminations from silanes, halodisilanes and germanes in the gas, r²SCAN+rVV10 with zero-point terms was off by 0.18 eV on average (8%), and missed our mark on the changes between like reactions (0.28 eV off, or about 100% of their mean size). On those molecules ωB97M-V (7%) and CCSD(T) (5%) met our marks. The highest step of one atom's removal didn't predict the measured activation energies of eight whole etches of Si and SiO₂, and missed our mark. Three of those, all by halogens or their atoms, had a stage for which no path to a stable product was found, and the other five were off by 0.8 eV on average (about 80%). These checks, and any counts of repeated searches, are from calculations in our DFT code, another code. The quickest 26 of 28 steps that were searched afresh in both codes had the same sort of outcome, though in one a search found only a part of the path. Their r²SCAN+rVV10 barriers and other energies differed by a mean 0.018 eV (under 2%), and by at most 0.05 eV but for two reaction energies (0.13 and 0.28 eV), whose searches probably found different products. The other 2 weren't compared. RPBE has no dispersion term, so can put a state that dispersion binds, as it does a large adsorbed molecule, far too high. The methods' agreement is therefore also counted without it. A value “on a cluster” is a hybrid's on the slab, corrected to the named method on a cluster that is cut from it, and so isn't independent of that hybrid's."], "members": [{"member": "to *Ge (a back bond)", "r²SCAN+rVV10": -0.42, "HSE06-D3(BJ)": -0.43, "rev-vdW-DF2": -0.4, "RPBE": 0.03, "ωB97M-V on a cluster": -0.41}, {"member": "to *GeH (a dimer bond)", "r²SCAN+rVV10": -0.42, "HSE06-D3(BJ)": -0.44, "rev-vdW-DF2": -0.4, "RPBE": 0.03, "ωB97M-V on a cluster": -0.41}], "agreement": {"margin": 0.03, "all methods but RPBE and ωB97M-V on a cluster": {"on_each_member's_sign": {"agree": 2, "disagree": 0}, "on_each_pair's_order": {"agree": 0, "disagree": 0, "too_close_to_tell": 1}}, "all methods": {"on_each_member's_sign": {"agree": 0, "disagree": 0, "too_close_to_tell": 2}, "on_each_pair's_order": {"agree": 0, "disagree": 0, "too_close_to_tell": 1}}, "HSE06-D3(BJ) against r²SCAN+rVV10": {"on_each_member's_sign": {"agree": 2, "disagree": 0}, "on_each_pair's_order": {"agree": 0, "disagree": 0, "too_close_to_tell": 1}, "mean_difference": -0.015, "mean_absolute_difference_as_percent_of_the_mean_size": 3.6, "mean_absolute_difference_in_changes_between_members_as_percent_of_their_mean_size": null}, "rev-vdW-DF2 against r²SCAN+rVV10": {"on_each_member's_sign": {"agree": 2, "disagree": 0}, "on_each_pair's_order": {"agree": 0, "disagree": 0, "too_close_to_tell": 1}, "mean_difference": 0.02, "mean_absolute_difference_as_percent_of_the_mean_size": 4.8, "mean_absolute_difference_in_changes_between_members_as_percent_of_their_mean_size": null}, "RPBE against r²SCAN+rVV10": {"on_each_member's_sign": {"agree": 0, "disagree": 0, "too_close_to_tell": 2}, "on_each_pair's_order": {"agree": 0, "disagree": 0, "too_close_to_tell": 1}, "mean_difference": 0.45, "mean_absolute_difference_as_percent_of_the_mean_size": 107.1, "mean_absolute_difference_in_changes_between_members_as_percent_of_their_mean_size": null}, "ωB97M-V on a cluster against r²SCAN+rVV10": {"on_each_member's_sign": {"agree": 2, "disagree": 0}, "on_each_pair's_order": {"agree": 0, "disagree": 0, "too_close_to_tell": 1}, "mean_difference": 0.01, "mean_absolute_difference_as_percent_of_the_mean_size": 2.4, "mean_absolute_difference_in_changes_between_members_as_percent_of_their_mean_size": null}}}, {"quantity": "the reaction energy, in eV", "methods_and_checks": ["Plane-wave PAW DFT on slabs in VASP 6.6.1, with no zero-point terms. A learned potential proposed the structures, r²SCAN+rVV10 converged them, and any other method is a single point on those. Where 17 saddles from the same search were set against experiments, mostly for small molecules on silicon and metals, r²SCAN+rVV10's energy from the gas was off by 0.38 eV on average (70% of their mean size), and too low in 16. Against seven measured activation energies of eliminations from silanes, halodisilanes and germanes in the gas, r²SCAN+rVV10 with zero-point terms was off by 0.18 eV on average (8%), and missed our mark on the changes between like reactions (0.28 eV off, or about 100% of their mean size). On those molecules ωB97M-V (7%) and CCSD(T) (5%) met our marks. The highest step of one atom's removal didn't predict the measured activation energies of eight whole etches of Si and SiO₂, and missed our mark. Three of those, all by halogens or their atoms, had a stage for which no path to a stable product was found, and the other five were off by 0.8 eV on average (about 80%). These checks, and any counts of repeated searches, are from calculations in our DFT code, another code. The quickest 26 of 28 steps that were searched afresh in both codes had the same sort of outcome, though in one a search found only a part of the path. Their r²SCAN+rVV10 barriers and other energies differed by a mean 0.018 eV (under 2%), and by at most 0.05 eV but for two reaction energies (0.13 and 0.28 eV), whose searches probably found different products. The other 2 weren't compared. RPBE has no dispersion term, so can put a state that dispersion binds, as it does a large adsorbed molecule, far too high. The methods' agreement is therefore also counted without it. A value “on a cluster” is a hybrid's on the slab, corrected to the named method on a cluster that is cut from it, and so isn't independent of that hybrid's."], "members": [{"member": "to *Ge (a back bond)", "r²SCAN+rVV10": -0.17, "HSE06-D3(BJ)": -0.07, "rev-vdW-DF2": -0.11, "RPBE": 0.36, "ωB97M-V on a cluster": -0.1}, {"member": "to *GeH (a dimer bond)", "r²SCAN+rVV10": -0.81, "HSE06-D3(BJ)": -0.76, "rev-vdW-DF2": -0.71, "RPBE": -0.18, "ωB97M-V on a cluster": -0.81}], "agreement": {"margin": 0.03, "all methods but RPBE and ωB97M-V on a cluster": {"on_each_member's_sign": {"agree": 2, "disagree": 0}, "on_each_pair's_order": {"agree": 1, "disagree": 0}}, "all methods": {"on_each_member's_sign": {"agree": 1, "disagree": 1}, "on_each_pair's_order": {"agree": 1, "disagree": 0}}, "HSE06-D3(BJ) against r²SCAN+rVV10": {"on_each_member's_sign": {"agree": 2, "disagree": 0}, "on_each_pair's_order": {"agree": 1, "disagree": 0}, "mean_difference": 0.075, "mean_absolute_difference_as_percent_of_the_mean_size": 15.3, "mean_absolute_difference_in_changes_between_members_as_percent_of_their_mean_size": 7.8}, "rev-vdW-DF2 against r²SCAN+rVV10": {"on_each_member's_sign": {"agree": 2, "disagree": 0}, "on_each_pair's_order": {"agree": 1, "disagree": 0}, "mean_difference": 0.08, "mean_absolute_difference_as_percent_of_the_mean_size": 16.3, "mean_absolute_difference_in_changes_between_members_as_percent_of_their_mean_size": 6.3}, "RPBE against r²SCAN+rVV10": {"on_each_member's_sign": {"agree": 1, "disagree": 1}, "on_each_pair's_order": {"agree": 1, "disagree": 0}, "mean_difference": 0.58, "mean_absolute_difference_as_percent_of_the_mean_size": 118.4, "mean_absolute_difference_in_changes_between_members_as_percent_of_their_mean_size": 15.6}, "ωB97M-V on a cluster against r²SCAN+rVV10": {"on_each_member's_sign": {"agree": 2, "disagree": 0}, "on_each_pair's_order": {"agree": 1, "disagree": 0}, "mean_difference": 0.035, "mean_absolute_difference_as_percent_of_the_mean_size": 7.1, "mean_absolute_difference_in_changes_between_members_as_percent_of_their_mean_size": 10.9}}}]}